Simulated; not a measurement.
{"formula": "Ti6CoNi5", "space_group": "C2/m", "property": "magnetocrystalline anisotropy and orbital moments", "method": {"name": "r²SCAN with spin–orbit coupling, in the projected form, by second variation, summed by tetrahedra, without the spins' canting", "program": "dft", "known_error": "On 20 ferromagnetic metals in our tests, given their measured structures and orders, it had the measured easy direction for 16 and the anisotropy constant within a factor of two for 10, but another order can reverse its sign. r²SCAN has no unique form for spins that can tilt. On 60 random magnets with small cells, in the DFT code but with smearing, older PAW data and coarser k-meshes, the spin–orbit part in its multicollinear form, which we trust less, differed from the projected form's by a median of 21%, and had the other sign for 6."}, "notes": ["The anisotropy is for 0 K, and includes the dipolar energy. We haven't tested the orbital moments against measurements.", "An element's sites are numbered as they come in the structure.", "The remaining notes are on the crystal's structure and ground state.", "r²SCAN puts the magnetic metals Cr, Fe and Co too low in energy beside many of their compounds, so one that has been made can seem unstable, most of all where that element is among its competing phases.", "r²SCAN can give a metal moments that are too large, or that the real one lacks, and can choose the wrong order."], "caution": "The crystal's structure or ground state is in some doubt; see the notes after the results.", "values": {"anisotropy_constant_MJ_per_m3": 0.025, "anisotropy_energy_meV_per_magnetic_atom": 0.025, "easy_axis": "[201]", "hard_axis": "b", "direction_is_clear_of_the_k_point_error": true, "spin_magnetisation_T": 0.14, "orbital_moments_μB": {"spins along [201]": {"Ti1": 0.0, "Ti2": -0.009, "Ti3": -0.005, "Co": 0.047, "Ni1": 0.029, "Ni2": 0.007, "Ni3": 0.003}, "spins along [0.12 0 1]": {"Ti1": -0.004, "Ti2": -0.009, "Ti3": -0.004, "Co": 0.048, "Ni1": 0.028, "Ni2": 0.007, "Ni3": 0.007}}}, "structure": {"cell": {"a": 13.745, "b": 4.147, "c": 6.368, "beta": 117.89}, "sites": [["Ti", "4i", 0.1601, 0, 0.9117], ["Ti", "4i", 0.178, 0, 0.4286], ["Ti", "4i", 0.4816, 0, 0.734], ["Co", "2a", 0, 0, 0], ["Ni", "2c", 0, 0, 0.5], ["Ni", "4i", 0.3356, 0, 0.8755], ["Ni", "4i", 0.337, 0, 0.2973]], "relaxed_in": "r²SCAN", "starting_structure": "a calculated one from the Alexandria database"}, "ground_state": {"method": "r²SCAN", "program": "dft", "energy_above_hull_meV_per_atom": 43, "magnetic_order": "ferrimagnetic", "kind_of_order_is_decided_in_this_method": false}, "notes_on_the_results": {"notes": ["Spin–orbit coupling is added to the collinear state by second variation. In r²SCAN the spin moments within atomic spheres are Ti1 0.08, Ti2 0.68, Ti3 0.29, Co −1.44, Ni1 0.51, Ni2 −0.10, Ni3 0.10 μB. The magnetic atoms are taken to be those of Co.", "The easiest direction is [201]. Spins along [0.12 0 1] cost 0.0253 meV per magnetic atom more, and along b, the hardest, 0.0278. The barrier between the first two is K = 0.0253 MJ/m³, to within about 0.0041 from the k-points and how they are summed.", "In meV per magnetic atom, the energy along [0.12 0 1] less that along [201] is made of −0.0100 from spin–orbit coupling in second variation with smearing, +0.0083 from removing the smearing and +0.0270 from the dipolar fields between the atoms (without a sample's shape). Half the change in each element's spin–orbit energy is Ti +0.0023, Co −0.0162, Ni +0.0044. That splits what two elements cause together equally between them, and would add up to the first part if second order were exact. The shares leave out what removing the smearing adds, so they are at best a rough guide to which element causes the anisotropy.", "Orbital moments are means over a site's atoms, projected on orthogonalised (Löwdin) atomic orbitals, in second variation, and positive where parallel to the atom's spin.", "The anisotropy field 2|K|/M would be 0.45 T and the hardness 1.26, but no field, magnetic hardness or energy product is given as a value where μ₀M is under 0.2 T.", "The dipolar part is summed over the spin density of the run without spin–orbit coupling. It leaves out each atom's field on itself, taking an atom to be all the points that lie nearest to it. With touching spheres as the atoms, it would be +0.0281 meV per magnetic atom, in place of +0.0270.", "In its projected form, r²SCAN sees the spin density only along the direction that is being tested, so a tilt of the spins away from that direction has no exchange field. Symmetry lets the spins cant when they lie along some of these directions. The projected form leaves out the energy of that canting, which can exceed the whole anisotropy, and reverse its sign.", "The finest k-mesh has 1,944 points. The directions' energies are summed on it by tetrahedra, which have no smearing but converge more slowly with the k-mesh. The density, the spin and orbital moments and the elements' shares have a Gaussian smearing of 0.1 eV. The PAW data and the cutoff, of 561 eV, are the defaults of the DFT code.", "The remaining notes are on the crystal's structure and ground state.", "The magnetic order is undecided, since the lowest states are too close to rank with confidence."]}, "run_times": {"this_property": ["r²SCAN single point (12 atoms, 243 k-points, spin-polarised): 34 s on 8 vCPUs (Intel Xeon).", "NumPy and SciPy, dipolar sum over the spin density: 4 s on 8 vCPUs (Intel Xeon).", "r²SCAN single point with force-theorem magnetic anisotropy, continued from the converged state (12 atoms, 243 k-points, 1,944-point k-mesh for the non-self-consistent bands, spin-polarised): 5.2 min on 8 vCPUs (Intel Xeon).", "Together these used 46 vCPU-minutes."]}}